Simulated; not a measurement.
{"formula": "HfO2", "space_group": "P2_1/c", "property": "point defect", "of": {"defect": "H on O's site", "site": ["O", "4e", 0.4302, 0.1667, 0.6556]}, "method": {"name": "HSE06 supercell at one k-point, with the atoms relaxed from where r²SCAN left them after a search in PBEsol, and corrected for its size, with r²SCAN's changes of energy in a larger supercell of 144 atoms", "program": "VASP 6.6.1, with our DFT code for the band gap and the permittivities, and pydefect 0.10.1 for the correction", "known_error": "This sort of defect wasn't checked systematically, but donors' levels deeper than 0.1 eV were 0.3 eV from measured ones on average, and anion vacancies' 0.5 eV; those tests had no larger supercell and no relaxation in the hybrid. This method failed a later check on impurities of many sorts, though it would have passed without the cases in Ge. It missed 11 of 52 measured levels, and we allowed at most a fifth. With each missed one put at a band edge, it was off by 17% of the gap on average, and a guess of mid-gap by 24%. That leaves out 54 more, which it hadn't settled or hadn't been run for. Of the 33 in hosts other than Ge it missed 2, and was off by 9%, against that guess's 24%."}, "notes": ["Only the nearest neighbours are listed, so longer bonds may be left out. An element's sites are numbered in the order in which the structure lists them.", "The remaining notes are on the crystal's structure and ground state.", "The gap in r²SCAN is typically 20 to 30% too narrow, by our tests."], "caution": "Some of these results are doubtful; see the notes after them.", "values": {"host_band_gap_eV": 5.72, "stable_charges": [1, 0, -1], "transition_levels": [{"charges": "+1/0", "above_valence_band_eV": 5.25, "below_conduction_band_eV": 0.47}, {"charges": "0/-1", "above_valence_band_eV": 5.41, "below_conduction_band_eV": 0.31}], "capture_of_a_carrier": {"charge_before": 0, "captures": "hole", "zero_phonon_line_eV": 5.25, "relaxation_energy_eV": 0.97, "mean_phonon_energy_meV": 66, "huang_rhys_factor": 14.6, "classical_barrier_to_nonradiative_capture_eV": 4.74, "emission_peak_if_radiative_eV": 4.28, "emission_width_at_300_K_eV": 0.64}}, "structure": {"cell": {"a": 5.115, "b": 5.181, "c": 5.296, "beta": 99.48}, "sites": [["Hf", "4e", 0.2238, 0.0419, 0.2918], ["O", "4e", 0.0519, 0.7424, 0.5216], ["O", "4e", 0.4302, 0.1667, 0.6556]], "relaxed_in": "r²SCAN", "starting_structure": "a measured one from the Crystallography Open Database"}, "ground_state": {"method": "r²SCAN", "program": "our DFT code", "energy_above_hull_meV_per_atom": 0, "magnetic_order": "none"}, "notes_on_the_results": {"notes": ["Charges from +1 to −1 were calculated, in a supercell of 72 atoms whose images lie 9.5 Å apart. There, at one mean-value k-point, away from Γ, VASP relaxed 40 defect structures with PBEsol, and then, with r²SCAN, the best at each charge that the defect held. A relaxation stops, often at its first step in the second functional, once it is predicted to gain under 4 meV more in the first or 8 meV in the second, and that gain is counted. One that runs out of steps may have up to 50 meV left. The size correction (after Kumagai and Oba) uses a static permittivity of 15 to 20 by axis. Each of two sites of O had its own search through the charges. The numbers here are for the site O2, on which the defect costs least in r²SCAN, to within 0.05 eV, at a charge of 0.", "VASP then relaxed the perfect cell and four of the defect's structures in HSE06, on the same lattice. The perfect cell's atoms moved by up to 0.01 Å, which gained 0.02 eV, and the defect's structures were given the same moves beforehand. The valence-band top is the perfect cell's highest level, moved by r²SCAN's step from its k-point to the true top. The gap of 5.72 eV is HSE06's by our DFT code on r²SCAN's structure, plus the 0.03 eV by which relaxing widened it at the cell's k-point. These values leave out spin–orbit coupling, which hardly changes the ground state's gap.", "With r²SCAN, VASP also relaxed the states that are stable or nearly so in a larger supercell, of 144 atoms whose images lie 12.4 Å apart, and corrected them likewise. That changed their energies by +0.01 eV at +1, +0.02 eV at 0 and +0.04 eV at −1. HSE06 wasn't run in that cell, and its energies at those charges are given the same changes.", "As the Fermi level rises through the gap, the defect's charge goes from +1 to 0, then −1. (+1/0) lies 5.25 eV above the valence-band top and 0.47 eV below the conduction-band bottom. (0/−1) lies 5.41 eV above the valence-band top and 0.31 eV below the conduction-band bottom.", "Counting from the valence-band top, the study from r²SCAN's energies, in HSE06's gap of 5.69 eV on r²SCAN's structure, has (+1/0) at 5.03 eV; (0/−1) unsettled at 5.38 eV. That study's energy at a charge of 0 isn't plain r²SCAN's, whose self-interaction tends to spread a carrier. The trapped electron's energy is taken from its orbital, as calculated in the same structure without that carrier.", "At a charge of +1, it has 3 Hf at 2.11 to 2.19 Å and 2 O at 2.43 to 2.47 Å, where O had 3 Hf at 2.04 to 2.13 Å and 2 O at 2.53 to 2.56 Å. At a charge of 0, with one unpaired electron and 53% of the atoms' spin on one Hf, it has 3 Hf at 2.10 to 2.17 Å and 2 O at 2.43 to 2.50 Å, where O had 3 Hf at 2.04 to 2.13 Å and 2 O at 2.53 to 2.56 Å. At a charge of −1, it has 3 Hf at 2.03 to 2.16 Å, where O had 3 Hf at 2.04 to 2.13 Å, and lies 0.5 Å off the site.", "The defect's own relaxation in HSE06 gained 0.00 eV at +1, 0.01 eV at 0 and 0.01 eV at −1. With self-interaction taken out, the study in r²SCAN traps an electron 0.66 eV from the conduction-band bottom, at a charge of 0. Methods can differ by half an eV or more on such a carrier, even on one structure.", "At a charge of 0 the defect can capture a hole from the valence-band top, which frees 5.25 eV. The atoms then move, by 2.4 amu^½ Å in mass-weighted distance, and give 0.97 eV to phonons, so the emission peaks at 4.28 eV. Of that relaxation, 0.34 eV is the correction for the cell's size, mostly for the ions' polarisation beyond it. The motion and its forces are only those within the cell. By the forces that set off that motion, the phonons' mean energy is 66 meV, and so the Huang–Rhys factor is 15. That makes the band 0.60 eV wide at half its height in the cold, and 0.64 eV at 300 K. The two states' parabolas cross 4.7 eV up, which is the classical barrier to capture without light. Any error in HSE06's gap passes into these energies. Stiff modes rule the phonons' mean energy, so the Huang–Rhys factor is a lower bound. In our one test, HSE06 put the emission of C in GaN 0.6 eV too low.", "The levels on the other site are only for information, and are from r²SCAN's energies in the first supercell, counted from HSE06's valence-band top. On O1 it costs 0.44 eV more in mid-gap, and has (+1/−1) at 4.83 eV; (−1/−2) at 5.29 eV; (−2/−3) at 5.64 eV.", "The charge 0 is stable by only 0.08 eV, which is within this method's error, so it may not be stable at all. HSE06 often makes so wide a gap too narrow, by a few tenths of an eV or, in the widest, by over 2 eV, so levels may lie further from one edge or both than is given, and one just inside the true gap may be missed."]}, "run_times": {"this_property": ["Our DFT code, r²SCAN single point (12 atoms, 72 k-points): 15 s on 4 vCPUs (Intel Xeon).", "Our DFT code, HSE06 single point with band energies (12 atoms, 40 k-points, bands at 5 k-points): 63 s on 16 vCPUs (Intel Xeon).", "Our DFT code, r²SCAN single point with band energies (12 atoms, 126 k-points, bands at 4 k-points): 15 s on 4 vCPUs (Intel Xeon).", "Our DFT code, r²SCAN DFPT Γ-point phonons, permittivity and Born charges with their ground state (12 atoms, 72 k-points, further k-points of its own for the field's response): 29 s on 16 vCPUs (Intel Xeon).", "pydefect, finite-size charge corrections, 51 runs: 2 to 4 s each on 4 vCPUs (AMD EPYC), summing to 2.0 min.", "Its runs, timed or not, include those on the perfect crystal, and the semilocal search for the defect's structures."]}}